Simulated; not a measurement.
{"formula": "SrLaAsSe", "space_group": "R3m", "property": "point defect", "of": {"defect": "O on As's site"}, "method": {"name": "HSE06 supercell at one k-point, with the atoms held where r²SCAN+rVV10 left them after a search in PBEsol, and corrected for its size", "program": "VASP 6.6.1, with our DFT code for the band gap and the permittivities, and pydefect 0.10.1 for the correction"}, "notes": ["Charges from +1 to −1 were calculated, in a supercell of 48 atoms whose images lie 11.7 Å apart. There, at one mean-value k-point, away from Γ, VASP relaxed ten defect structures with PBEsol, and then, with r²SCAN+rVV10, the best at each charge that the defect held. A relaxation stops, often at its first step in the second functional, once it is predicted to gain under 4 meV more in the first or 8 meV in the second, and that gain is counted. One that runs out of steps may have up to 50 meV left. The size correction (after Kumagai and Oba) uses a static permittivity of 14.8 to 19.6 by axis.", "Only the nearest neighbours are listed, so longer bonds may be left out.", "A shallow level's depth isn't the hybrid's own, since the model takes its mass and permittivity from the study in r²SCAN.", "The remaining notes are on the crystal's structure and ground state.", "The gap in r²SCAN+rVV10 is typically 20 to 30% too narrow, by our tests."], "caution": "Some of these results are doubtful; see the notes after them.", "values": {"host_band_gap_eV": 1.36, "stable_charges": [1, 0], "transition_levels": [{"charges": "+1/0", "above_valence_band_eV": 1.35, "below_conduction_band_eV": 0.02, "kind": "shallow donor"}]}, "structure": {"cell": {"a": 4.402, "c": 21.583}, "sites": [["Sr", "3a", 0, 0, 0], ["La", "3a", 0, 0, 0.4933], ["As", "3a", 0, 0, 0.753], ["Se", "3a", 0, 0, 0.2456]], "relaxed_in": "r²SCAN+rVV10", "starting_structure": "a calculated one from the Alexandria database"}, "ground_state": {"method": "r²SCAN+rVV10", "program": "our DFT code", "energy_above_hull_meV_per_atom": 65, "magnetic_order": "none"}, "notes_on_the_results": {"notes": ["VASP then ran HSE06 on two of the defect's structures and on the perfect cell, with the atoms held. Those are the states that were stable in r²SCAN or might become so, and the hybrid hasn't tested any other charge. The valence-band top is the perfect cell's highest level, moved by r²SCAN's step from its k-point to the true top, and the gap of 1.4 eV is HSE06's by our DFT code.", "As the Fermi level rises through the gap, the defect's charge goes from +1 to 0. (+1/0) is shallow: no deeper state of its electron was found, and a hydrogen-like model with a calculated band mass of 0.36 free-electron masses binds it by roughly 0.016 eV. No negative state was found to be stable in the gap.", "Counting from the valence-band top, the study from r²SCAN+rVV10's energies, in the same gap, has (+1/0) shallow, about 0.016 eV from the conduction-band bottom by a hydrogen-like model.", "At a charge of +1, it has 3 La at 2.40 Å, where As had 3 La at 3.00 Å and 3 Sr at 3.15 Å (of which 3 Sr are now 3.96 Å away), and lies 1.0 Å off the site.", "In HSE06 some of the charge is in a band at a charge of 0, so that state is left out.", "Much of the conduction-band bottom lies on La, whose 4f levels r²SCAN+rVV10 misplaces, so the defect's levels are less sure than usual. At a charge of −1 the extra electrons spread widely from each of the search's usual starting structures that settled in PBEsol, whose conduction band lies too low. So four distorted starting structures were relaxed again at a k-point where that band lies 0.27 eV higher. None gave a settled structure with those electrons localised in the gap. A DX centre isn't ruled out.", "These further numbers aren't settled. A state at a charge of 0 isn't counted, since some of the charge is in a band. If it is counted, then by HSE06's own states, at +1 and 0, (+1/0) lies 0.34 eV inside the conduction band. The energy of so spread an electron depends on the cell. At its one k-point, the perfect crystal's lowest empty level lies 0.52 eV above the conduction-band bottom, and the electron gains up to 0.09 eV by exchange with itself."], "on_the_method": {"known_error": "Twenty donors' levels were 0.13 eV from measured ones on average, but the eight deeper than 0.1 eV were 0.3 off and the worst 1.2."}}, "run_times": {"this_property": ["Our DFT code, r²SCAN single point, 2 runs (4 atoms): 5 s (108 k-points) and 9 s (338 k-points) on 4 vCPUs (AMD EPYC).", "Our DFT code, r²SCAN single point with band energies, 3 runs (4 atoms): from 5 s (108 k-points, bands at 8 k-points) to 11 s (108 k-points, bands at 69 k-points) on 4 vCPUs (AMD EPYC), summing to 24 s.", "Our DFT code, HSE06 single point (4 atoms, 108 k-points): 16 s on 16 vCPUs (AMD EPYC).", "Our DFT code, r²SCAN DFPT Γ-point phonons, permittivity and Born charges with their ground state (4 atoms, 196 k-points, further k-points of its own for the field's response): 23 s on 16 vCPUs (AMD EPYC).", "pydefect, finite-size charge corrections, 10 runs: 2 to 3 s each on 4 vCPUs, summing to 28 s.", "Its runs, timed or not, include those on the perfect crystal, and the semilocal search for the defect's structures."]}}